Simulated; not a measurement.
{"formula": "C14H20BClFeOSn", "space_group": "P-1", "property": "Mössbauer parameters", "of": {"nucleus": "119Sn"}, "method": {"name": "r²SCAN+rVV10", "program": "dft", "known_error": "In our tests its isomer shifts missed 27 measured ones by 0.12 mm/s on average, and its splittings were typically a quarter off, and too large for tin(II)."}, "notes": ["The parameters are for atoms at rest. Velocities are for the γ ray of 23.87 keV. The splitting has the sign of eQVzz, for the excited level's tabulated quadrupole moment Q of −132 mb (Stone, IAEA, INDC(NDS)-0833, 2021).", "The isomer shift is against CaSnO₃ or SnO₂, from the density at the nucleus by a straight line that is fitted to the measured shifts of 27 sites. How well it ranks similar crystals hasn't been tested.", "Spin–orbit coupling is left out, which can move the gradients at and beside Sn. In our tests it moved some heavy elements' by next to nothing, and Bi's in Bi₂Se₃ by over half.", "The remaining notes are on the crystal's structure and ground state.", "In a crystal of molecules, the gap in r²SCAN+rVV10 was typically 35 to 45% narrower than by G₀W₀ in our tests."], "structure": {"cell": {"a": 6.813, "b": 7.466, "c": 15.124, "alpha": 86.93, "beta": 83.16, "gamma": 79.94}, "sites": [["Fe", "2i", 0.0036, 0.2307, 0.1365], ["Sn", "2i", 0.1459, 0.3521, 0.3464], ["H", "2i", 0.0024, 0.8371, 0.513], ["H", "2i", 0.0689, 0.9201, 0.612], ["H", "2i", 0.0552, 0.5928, 0.1408], ["H", "2i", 0.078, 0.0853, 0.9337], ["H", "2i", 0.1098, 0.0601, 0.7552], ["H", "2i", 0.1679, 0.4158, 0.9871], ["H", "2i", 0.2041, 0.7125, 0.566], ["H", "2i", 0.2357, 0.7585, 1.0032], ["H", "2i", 0.2875, 0.7164, 0.715], ["H", "2i", 0.2921, 0.7991, 0.3879], ["H", "2i", 0.3236, 0.4607, 0.4791], ["H", "2i", 0.3445, 0.0746, 0.0271], ["H", "2i", 0.338, 0.7039, 0.2226], ["H", "2i", 0.3662, 0.5327, 0.8677], ["H", "2i", 0.3562, 0.9722, 0.4494], ["H", "2i", 0.4146, 0.2602, 0.7759], ["H", "2i", 0.478, 0.4877, 0.377], ["H", "2i", 0.4678, 0.7864, 0.125], ["H", "2i", 0.4791, 0.2682, 0.4292], ["H", "2i", 0.4547, 0.1599, 0.6236], ["B", "2i", 0.3611, 0.9932, 0.2282], ["C", "2i", 0.0578, 0.7987, 0.5772], ["C", "2i", 0.1357, 0.4549, 0.1343], ["C", "2i", 0.1445, 0.9663, 0.8964], ["C", "2i", 0.162, 0.9526, 0.8019], ["C", "2i", 0.1937, 0.3328, 0.2062], ["C", "2i", 0.1952, 0.3606, 0.0529], ["C", "2i", 0.2275, 0.7935, 0.9333], ["C", "2i", 0.2555, 0.7713, 0.7808], ["C", "2i", 0.288, 0.1801, 0.0744], ["C", "2i", 0.2899, 0.1606, 0.1691], ["C", "2i", 0.2957, 0.6733, 0.8618], ["C", "2i", 0.3864, 0.3992, 0.416], ["C", "2i", 0.3874, 0.9027, 0.3864], ["C", "2i", 0.4437, 0.7951, 0.1974], ["O", "2i", 0.3412, 0.0364, 0.3171], ["Cl", "2i", 0.0628, 0.3415, 0.6453]], "relaxed_in": "r²SCAN+rVV10", "starting_structure": "a measured one from the Crystallography Open Database"}, "values": {"sites": {"Sn": {"isomer_shift_mm_per_s": 1.33, "quadrupole_splitting_mm_per_s": -3.67, "Vzz_1e21_V_per_m2": 44.3, "asymmetry": 0.05, "Vzz_axis": "at 79° to its shortest bond (to C)"}}}, "ground_state": {"method": "r²SCAN+rVV10", "program": "dft", "energy_above_hull_meV_per_atom": 173, "magnetic_order": "none"}, "notes_on_the_results": {"notes": ["By Löwdin's projections, Sn's valence shell holds 1.06 s and 1.75 p electrons, of which the p orbital along the axis of Vzz holds 0.44 electrons, and the two across it 0.66 each on average. These counts move charge from anions to cations, so they compare only between sites with like neighbours, and to about 0.03 electron. In our tests such counts followed large changes of a gradient, but not always those of about 10%. In a few test crystals an s electron was worth about +3.6 mm/s of shift, and a p electron −0.4."]}, "run_times": {"this_property": ["r²SCAN+rVV10 single point with electric field gradients (78 atoms, 60 k-points): 31 s on 16 vCPUs (AMD EPYC).", "r²SCAN+rVV10 single point (78 atoms, 60 k-points): 38 s on 16 vCPUs (AMD EPYC).", "Together these used 18 vCPU-minutes."]}}